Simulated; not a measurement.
{"formula": "Ti2Bi", "space_group": "I4/mmm", "property": "a calculation that gave no result", "of": {"calculation": "magnetocrystalline anisotropy", "settings": {"functional": "r2SCAN", "self-consistent": false}}, "method": {"name": "magnetocrystalline anisotropy, for the crystal as relaxed in r²SCAN", "program": "dft"}, "notes": ["The remaining notes are on the crystal's structure and ground state.", "r²SCAN can give a metal moments that are too large, or that the real one lacks, and can choose the wrong order."], "caution": "The crystal's structure or ground state is in some doubt; see the notes after the results.", "structure": {"cell": {"a": 4.326, "c": 13.818}, "sites": [["Ti", "4c", 0, 0.5, 0], ["Ti", "4e", 0, 0, 0.1314], ["Bi", "4e", 0, 0, 0.3507]], "relaxed_in": "r²SCAN", "starting_structure": "a calculated one from the Materials Project"}, "ground_state": {"method": "r²SCAN", "program": "dft", "energy_above_hull_meV_per_atom": 0, "magnetic_order": "antiferromagnetic"}, "notes_on_the_results": {"notes": ["The anisotropy is not settled, since spin–orbit coupling cants the spins or mixes the levels too strongly for second variation to hold. Second variation gives K = 1.09 MJ/m³, which isn't given as a value. Spin–orbit coupling is added to the collinear state by second variation. In r²SCAN the spin moments within atomic spheres are Ti2 ±1.38 μB. The finest k-mesh has 4,374 points, with 145 empty bands and a smearing of 0.1 eV.", "The remaining notes are on the crystal's structure and ground state.", "Learned potentials relaxed some other structures of this formula and put them higher, and DFT didn't calculate them, so one may still be lower."]}, "run_times": {"this_calculation": ["r²SCAN single point with force-theorem magnetic anisotropy, 3 runs (12 atoms, 162 k-points, spin-polarised): from 40 s to 9.1 min (4,374-point k-mesh for the non-self-consistent bands) on 16 vCPUs, summing to 12 min.", "pymatgen, Ewald sums of magnetic dipoles: 1 s on 4 vCPUs (AMD EPYC).", "Together these used 3.3 vCPU-hours."]}}